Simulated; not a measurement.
{"formula": "Ca3La3Pd4", "space_group": "Amm2", "property": "electric field gradients and quadrupole couplings", "method": {"name": "r²SCAN", "program": "our DFT code", "known_error": "In our tests on 74 crystals, 83 quadrupole couplings of various elements lay typically 10% from the measured ones, and within 25% four times in five, though small ones can be far off."}, "notes": ["The gradients are for atoms at rest. Vzz is the tensor's principal value of largest size. A coupling is the size of eQVzz/h, for the isotope's tabulated quadrupole moment Q (Stone, IAEA, INDC(NDS)-0833, 2021). A site's number counts its element's sites in the structure's order."], "caution": "Some of these results are doubtful; see the notes after them.", "structure": {"cell": {"a": 4.169, "b": 11.223, "c": 11.461}, "sites": [["Ca", "2a", 0, 0, 0], ["Ca", "4e", 0.5, 0.2442, 0.0849], ["La", "2a", 0, 0, 0.6779], ["La", "4d", 0, 0.1625, 0.3363], ["Pd", "2b", 0.5, 0, 0.211], ["Pd", "2b", 0.5, 0, 0.4704], ["Pd", "4e", 0.5, 0.1323, 0.8319]], "relaxed_in": "r²SCAN", "starting_structure": "a calculated one from the Alexandria database"}, "values": {"sites": {"Ca1": {"Vzz_1e21_V_per_m2": 1.24, "asymmetry": 0.05, "isotope": "43Ca", "quadrupole_coupling_size_MHz": 1.22, "highest_NQR_line_MHz": 0.262}, "Ca2": {"Vzz_1e21_V_per_m2": 1.19, "asymmetry": 0.48, "isotope": "43Ca", "quadrupole_coupling_size_MHz": 1.17, "highest_NQR_line_MHz": 0.246}, "La1": {"Vzz_1e21_V_per_m2": 6.34, "asymmetry": 0.29, "Vzz_axis": "along b", "isotope": "139La", "quadrupole_coupling_size_MHz": 31.6, "highest_NQR_line_MHz": 6.71}, "La2": {"Vzz_1e21_V_per_m2": 6.65, "asymmetry": 0.83, "Vzz_axis": "along c", "isotope": "139La", "quadrupole_coupling_size_MHz": 33.1, "highest_NQR_line_MHz": 6.57}, "Pd1": {"Vzz_1e21_V_per_m2": -5.24, "asymmetry": 0.93, "isotope": "105Pd", "quadrupole_coupling_size_MHz": 83.6, "highest_NQR_line_MHz": 22.4}, "Pd2": {"Vzz_1e21_V_per_m2": -3.44, "asymmetry": 0.64, "isotope": "105Pd", "quadrupole_coupling_size_MHz": 54.9, "highest_NQR_line_MHz": 15.4}, "Pd3": {"Vzz_1e21_V_per_m2": -6.15, "asymmetry": 0.22, "isotope": "105Pd", "quadrupole_coupling_size_MHz": 98.2, "highest_NQR_line_MHz": 29.2}}}, "ground_state": {"method": "r²SCAN", "program": "our DFT code", "energy_above_hull_meV_per_atom": 20, "magnetic_order": "none"}, "notes_on_the_results": {"notes": ["The gradient at Pd1, Pd2 and Pd3 is what is left of large parts that cancel. In our repeats of gradients over 0.3 × 10²¹ V/m² that passed our other checks, our DFT code's and VASP's sizes differed by over a quarter at 3 of 36 sites of Pd and 12 of 55 of Pt.", "At Ca1, Ca2, Pd1, Pd2 and Pd3, a coarser mesh of k-points may change the gradient by up to a quarter, or by 0.04 × 10²¹ V/m² where it is small.", "Where the asymmetry is near 1, Vzz's sign and axis say little."]}, "run_times": {"this_property": ["Our DFT code, r²SCAN single point with electric field gradients, 2 runs (10 atoms): 28 s (704 k-points) and 62 s (1,400 k-points) on 16 vCPUs (AMD EPYC)."]}}